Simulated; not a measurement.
{"formula": "Cs2NaGdI6", "space_group": "Fm-3m", "property": "relaxed structure and formation energy", "method": {"name": "r²SCAN+rVV10", "program": "our DFT code"}, "notes": ["A learned potential took the relaxation's first steps, and DFT finished it. No distortion of lower symmetry was looked for, except any that an order of spins or orbitals brings, so the crystal may be unstable against one.", "The values with spin–orbit coupling rest on a further run, with no atom moved and the spins started along c. All the others leave it out. In our tests on six compounds, our DFT code and VASP differed by 0.01 eV per atom on average in the coupling's effect on the formation energy.", "The hull is built from a list of measured and predicted phases of these elements, in the same method. Most of those were relaxed by a learned potential and then loosely by DFT, which in a few left the potential's cell as it was.", "Our list of phases has no other structure of this formula, so none was compared.", "The gap of a halide in r²SCAN+rVV10 is typically 25 to 35% too narrow, by our tests.", "With spin–orbit coupling a gap in r²SCAN+rVV10 is usually too narrow, so it needn't be nearer the real one than the gap without.", "r²SCAN+rVV10 can choose the wrong magnetic order, or give one to a crystal that really has none."], "caution": "Some of these results are doubtful; see the notes after them.", "values": {"formation_energy_eV_per_atom": -1.672, "energy_above_hull_meV_per_atom": 11, "cohesive_energy_eV_per_atom": 3.24, "band_gap_eV": 2.65, "gap_is_direct": true, "least_direct_gap_eV": 2.65, "density_g_per_cm3": 4.47, "volume_Å3_per_atom": 44.86, "magnetic_order": "ferromagnetic", "kind_of_order_is_decided_in_this_method": false, "net_moment_μB_per_formula_unit": 7.0, "formation_energy_with_spin_orbit_eV_per_atom": -1.656, "band_gap_with_spin_orbit_eV": 2.3, "dimensions_of_bonding": 3, "is_polar": false, "nearest_neighbours_Å": {"Gd–I": 3.02, "Na–I": 3.06, "Cs–I": 4.3}, "neighbours": {"Cs": "12 I at 4.30 Å [CsI₁₂ cuboctahedron]", "Na": "6 I at 3.06 Å [NaI₆ octahedron]", "Gd": "6 I at 3.02 Å [GdI₆ octahedron]", "I": "1 Gd at 3.02 Å, 1 Na at 3.06 Å and 4 Cs at 4.30 Å"}, "lowest_mixture_of_other_formulas": [{"formula": "Cs3GdI6", "space_group": "P4_2/m", "share_of_atoms": 0.667, "formation_energy_eV_per_atom": -1.764, "structure_is_by_analogy": true}, {"formula": "NaI", "space_group": "Fm-3m", "share_of_atoms": 0.2, "formation_energy_eV_per_atom": -1.472, "structure_is_from": "the Materials Project"}, {"formula": "GdI3", "space_group": "R-3", "share_of_atoms": 0.133, "formation_energy_eV_per_atom": -1.594, "structure_is_by_analogy": true}], "energy_above_that_mixture_meV_per_atom": 11}, "structure": {"cell": {"a": 12.152}, "sites": [["Cs", "8c", 0.25, 0.25, 0.25], ["Na", "4a", 0, 0, 0], ["Gd", "4b", 0.5, 0.5, 0.5], ["I", "24e", 0.2517, 0, 0]], "relaxed_in": "r²SCAN+rVV10", "before_relaxation": {"source": "a guess, made by putting other elements into another crystal's structure, and relaxing or resizing it with learned potentials", "space_group": "Fm-3m", "cell": {"a": 12.414}, "sites": [["Cs", "8c", 0.25, 0.25, 0.25], ["Na", "4a", 0, 0, 0], ["Gd", "4b", 0.5, 0.5, 0.5], ["I", "24e", 0.2538, 0, 0]]}}, "notes_on_the_results": {"notes": ["Another state ties with parallel spins, which are shown by convention.", "Through its 6 I, Na shares corners with 6 Gd. Through its 6 I, Gd shares corners with 6 Na. That count leaves out Cs.", "The formation energy is relative to bcc Cs, bcc Na, ferromagnetic hcp Gd and solid I₂.", "The relaxed crystal is itself among the listed phases, one built by analogy with a form of Cs₂NaYI₆.", "The magnetic order is undecided, since the lowest states are too close to rank with confidence. The spins lie 8.6 Å or more apart and hardly couple, so they would be paramagnetic at all but the lowest temperatures.", "The band gap is direct, at Γ. Both edges of the gap belong to the minority spin."], "on_the_method": {"known_error": "On compounds with a large volume per atom in our tests, it missed measured formation enthalpies by 0.06 eV per atom and volumes by 1.7% on average. Its competing phases and elements may have used any of our builds. Put on one zero, their energies agreed within 0.13 meV per atom in nine of ten, but about one magnetic run in fifty ended in another state."}}, "run_times": {"relaxation_and_ground_state": ["The learned potential PET-OMat, first guess at the structure, which DFT may not use (10 atoms): 10 s on 4 vCPUs (Intel Xeon).", "Our DFT code, r²SCAN+rVV10 single point, 5 runs (spin-polarised): from 13 s (10 atoms, 16 k-points, light settings) to 30 s (20 atoms, 16 k-points, light settings) on 4 vCPUs (Intel Xeon), summing to 1.7 min.", "Our DFT code, r²SCAN+rVV10 relaxation, 4 runs (spin-polarised): from 5 s (10 atoms, 5×5×5 k-mesh, 2 steps) to 13 s (10 atoms, 3×3×3 k-mesh, 5 steps) on 16 vCPUs, summing to 35 s.", "Our DFT code, r²SCAN+rVV10 single point with band energies (10 atoms, 108 k-points, bands at 22 k-points, spin-polarised): 8 s on 16 vCPUs (AMD EPYC).", "Our DFT code, r²SCAN+rVV10 single point with band energies, 2 runs (10 atoms, spin-polarised): 18 s (16 k-points, bands at 7 k-points) and 23 s (108 k-points, bands at 2 k-points) on 4 vCPUs (Intel Xeon).", "Our DFT code, r²SCAN+rVV10+SOC single point with band energies, 2 runs (10 atoms, 16 k-points): 13 s (bands at 7 k-points) and 22 s (with a search for the band edges over many further k-points) on 16 vCPUs.", "Together these used 31 vCPU-minutes."]}}